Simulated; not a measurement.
{"formula": "Ge3SeS2", "space_group": "P2_1/m", "property": "relaxed structure and formation energy", "method": {"name": "r²SCAN+rVV10", "program": "dft", "known_error": "On crystals of molecules or chains in our tests, it missed measured formation enthalpies by 0.07 eV per atom and volumes by 3% on average. Its competing phases and elements may have used any of our builds. Put on one zero, their energies agreed within 0.13 meV per atom in nine of ten, but about one magnetic run in fifty ended in another state."}, "notes": ["A learned potential took the relaxation's first steps, and DFT finished it. No distortion of lower symmetry was looked for, except any that an order of spins or orbitals brings, so the crystal may be unstable against one.", "The hull is built from a list of measured and predicted phases of these elements, in the same method. Most of those were relaxed by a learned potential and then loosely by DFT, which in a few left the potential's cell as it was.", "A label such as Ge1 counts that element's sites, in the structure's order.", "The formation energy is relative to diamond Ge, trigonal Se and orthorhombic S₈.", "Our list of phases has no other structure of this formula, so none was compared."], "caution": "Some of these results are doubtful; see the notes after them.", "structure": {"cell": {"a": 5.785, "b": 3.664, "c": 12.435, "beta": 98.87}, "sites": [["Ge", "2e", 0.1215, 0.25, 0.1519], ["Ge", "2e", 0.255, 0.25, 0.4931], ["Ge", "2e", 0.3393, 0.25, 0.8312], ["Se", "2e", 0.5227, 0.25, 0.2841], ["S", "2e", 0.7333, 0.25, 0.9491], ["S", "2e", 0.9478, 0.25, 0.6117]], "relaxed_in": "r²SCAN+rVV10", "before_relaxation": {"source": "a calculated one from the Alexandria database", "space_group": "P2_1/m", "cell": {"a": 5.891, "b": 3.72, "c": 12.494, "beta": 99.85}, "sites": [["Ge", "2e", 0.1169, 0.25, 0.1489], ["Ge", "2e", 0.2524, 0.25, 0.4935], ["Ge", "2e", 0.3419, 0.25, 0.8275], ["Se", "2e", 0.5188, 0.25, 0.2869], ["S", "2e", 0.7362, 0.25, 0.9502], ["S", "2e", 0.9524, 0.25, 0.6127]]}}, "values": {"formation_energy_eV_per_atom": -0.217, "energy_above_hull_meV_per_atom": 64, "cohesive_energy_eV_per_atom": 3.72, "band_gap_eV": 0.6, "gap_is_direct": false, "least_direct_gap_eV": 0.98, "density_g_per_cm3": 4.6, "volume_Å3_per_atom": 21.71, "magnetic_order": "none", "dimensions_of_bonding": 1, "is_polar": false, "nearest_neighbours_Å": {"Ge–S": 2.44, "Ge–Se": 2.53}, "neighbours": {"Ge1": "3 S (2 at 2.44 and 1 at 3.11 Å) and 1 Se at 2.63 Å [GeS₂Se trigonal pyramid; 2 more S at 3.54 Å]", "Ge2": "3 S (2 at 2.44 and 1 at 2.48 Å) and 1 Se at 3.22 Å [GeS₃ trigonal pyramid; 2 more Se at 3.40 Å]", "Ge3": "1 S at 2.51 Å and 2 Se at 2.53 Å [GeSSe₂ trigonal pyramid]", "Se": "4 Ge (2 at 2.53, 1 at 2.63 and 1 at 3.22 Å)", "S1": "4 Ge (2 at 2.44, 1 at 2.51 and 1 at 3.11 Å)", "S2": "3 Ge (2 at 2.44 and 1 at 2.48 Å)"}, "shortest_distances_of_other_pairs_Å": {"Ge–Ge": 3.27}, "lowest_mixture_of_other_formulas": [{"formula": "GeS2", "space_group": "I-42d", "share_of_atoms": 0.5, "formation_energy_eV_per_atom": -0.399, "structure_is_from": "the Materials Project"}, {"formula": "GeSe", "space_group": "R-3m", "share_of_atoms": 0.333, "formation_energy_eV_per_atom": -0.242, "structure_is_from": "Alexandria"}, {"formula": "Ge", "share_of_atoms": 0.167}], "energy_above_that_mixture_meV_per_atom": 64}, "notes_on_the_results": {"notes": ["With a gap as narrow as this crystal's, r²SCAN+rVV10 can put the wrong valley lowest, as it does in Ge.", "Through its 1 Se and 3 S, Ge1 shares edges with 4 Ge, and corners with 4 Ge (Ge–S/Se–Ge 91 to 162°). Through its 1 Se and 3 S, Ge2 shares edges with 2 Ge, and corners with 5 Ge (Ge–S/Se–Ge 91 to 134°). Through its 2 Se and 1 S, Ge3 shares edges with 2 Ge, and corners with 5 Ge (Ge–Se/S–Ge 93 to 162°).", "The strongest bonds, judged by their lengths, form chains, and the shortest contact between those is Ge–S at 3.11 Å.", "The GeSe in the mixture lies 29 meV per atom below a measured form, which is in space group Pnma (COD 1528768).", "No moments survive from a start with parallel spins.", "The band gap is indirect, from the zone-boundary point k = (0, 0, 0.5) to a point near k = (0.35, 0, 0.38). The least direct gap lies at a point near k = (0.32, 0, 0.31). Here k is in the reciprocal axes of the conventional cell.", "At its size, the gap in r²SCAN+rVV10 is typically 20 to 40% too narrow, by our tests, and can be under half the real one."]}, "run_times": {"relaxation_and_ground_state": ["The learned potential PET-MAD, first guess at the structure, which DFT may not use (12 atoms): 12 s on 4 vCPUs (AMD EPYC).", "r²SCAN+rVV10 single point (12 atoms, 40 k-points, spin-polarised): 17 s on 4 vCPUs (AMD EPYC).", "r²SCAN+rVV10 relaxation, 2 runs (12 atoms): 9 s (144 k-points, 2 steps) and 14 s (70 k-points, 12 steps) on 16 vCPUs (AMD EPYC).", "r²SCAN+rVV10 single point with band energies, 3 runs (12 atoms, 100 k-points): from 9 s (bands at 22 k-points) to 19 s (bands at 30 k-points) on 16 vCPUs (AMD EPYC), summing to 41 s.", "Together these used 19 vCPU-minutes."]}}